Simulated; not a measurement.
{"formula": "Cd2I3Br", "space_group": "Pmm2", "property": "effective masses", "method": {"name": "r²SCAN+rVV10 without spin–orbit coupling or phonons, as the bare bands' conductivity masses, averaged over each edge's carriers at 300 K", "program": "The DFT code and BoltzTraP2 26.3.1", "known_error": "In our tests against HSE06 with spin–orbit coupling, r²SCAN's mean masses were 8% off for the electrons of 12 semiconductors and 13% off for the holes of nine, which were mostly too light."}, "notes": ["The layers lie in the ab plane.", "A carrier's mass is the harmonic mean over directions.", "The distance to the next band is the least at one k-point, among the states within 0.1 eV of the edge.", "Spin–orbit coupling on its heavy atoms can change the masses markedly.", "The remaining notes are on the crystal's structure and ground state.", "The gap of a halide in r²SCAN+rVV10 is typically 25 to 35% too narrow, by our tests.", "With spin–orbit coupling a gap in r²SCAN+rVV10 is usually too narrow, so it needn't be nearer the real one than the gap without."], "structure": {"cell": {"a": 4.312, "b": 4.38, "c": 12.226}, "sites": [["Cd", "1a", 0, 0, 0], ["Cd", "1d", 0.5, 0.5, 0.4797], ["I", "1b", 0, 0.5, 0.3345], ["I", "1b", 0, 0.5, 0.858], ["I", "1c", 0.5, 0, 0.6231], ["Br", "1c", 0.5, 0, 0.1242]], "relaxed_in": "r²SCAN+rVV10", "starting_structure": "a calculated one from the Open Quantum Materials Database"}, "values": {"electron_mass_mₑ": 0.28, "electron_masses_by_direction_mₑ": {"along b": 0.27, "along a": 0.28, "along c": 0.3}, "electron_mass_within_layers_mₑ": 0.27, "electron_density_of_states_mass_mₑ": 0.27, "effective_density_of_conduction_states_at_300_K_per_cm3": 3.6e+18, "conduction_bottom_at": "Γ", "distance_to_the_next_conduction_band_eV": 1.18, "hole_mass_mₑ": 1.3, "hole_masses_by_direction_mₑ": {"along a": 0.51, "along c": 5.5, "along b": 11}, "hole_mass_within_layers_mₑ": 0.97, "hole_density_of_states_mass_mₑ": 2.8, "effective_density_of_valence_states_at_300_K_per_cm3": 1.2e+20, "valence_top_at": "Γ", "distance_to_the_next_valence_band_eV": 0.03}, "ground_state": {"method": "r²SCAN+rVV10", "program": "dft", "energy_above_hull_meV_per_atom": 48, "magnetic_order": "none"}, "run_times": {"this_property": ["r²SCAN+rVV10 single point with band energies, 2 runs (6 atoms, 36 k-points): 29 s (bands at 86 k-points) and 35 s (bands at 54 k-points) on 4 vCPUs (Intel Xeon).", "r²SCAN+rVV10 single point with band energies, 4 runs (6 atoms, 36 k-points): from 15 s (bands at 320 k-points) to 20 s (bands at 186 k-points) on 16 vCPUs (Intel Xeon), summing to 70 s.", "BoltzTraP2, band interpolation and Boltzmann transport (6 atoms, 4 bands, 551 irreducible k-points): 20 s on 4 vCPUs (AMD EPYC).", "Together these used 24 vCPU-minutes."]}}